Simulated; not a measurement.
{"formula": "YS", "space_group": "Fm-3m", "property": "a first look at the mean thermal expansion and, from orthorhombic up, each axis's", "method": {"name": "quasi-harmonic phonons in a learned potential, starting from the crystal as relaxed in r²SCAN", "program": "the learned potential PET-OMAD", "settings": {"potential": "PET-OMAD"}, "run_in": "PET-OMAD", "by_quantity": ["bulk modulus: PET-OMAD, Reuss's bound at 300 K, on a structure that the potential relaxed and DFT didn't", "Grüneisen parameter, linear thermal expansion: PET-OMAD, quasi-harmonic to first order, on a structure that the potential relaxed and DFT didn't, at 300 K", "heat capacity: PET-OMAD, quasi-harmonic to first order, at constant pressure, on a structure that the potential relaxed and DFT didn't, at 300 K", "mean linear thermal expansion: PET-OMAD, quasi-harmonic to first order, on a structure that the potential relaxed and DFT didn't"], "in_general": "The potential, not DFT, relaxes the crystal, whose phonons are calculated with it pulled and pushed. Grüneisen's relation gives the expansion, at the volume of 0 K. A potential's phonons can change erratically with strain. Which axis expands most is often wrong. The potential gives the forces and stresses. Our own scripts relax the crystal and take its compliance and force constants by finite differences, phonopy interpolates those, and the scripts sum over the modes.", "caveats": ["This first-order formula was chosen here over the full quasi-harmonic one because it matched measured expansions better, and this crystal may have been among those compared."]}, "structure": {"cell": {"a": 5.526}, "sites": [["Y", "4a", 0, 0, 0], ["S", "4b", 0.5, 0.5, 0.5]], "relaxed_in": "r²SCAN", "starting_structure": "a measured one from the Crystallography Open Database"}, "values": {"mean_linear_thermal_expansion_at_300_K_by_a_learned_potential_in_10⁻⁶/K": 10.6, "mean_linear_thermal_expansion_from_300_to_1000_K_by_a_learned_potential_in_10⁻⁶/K": 11.3, "mean_Grüneisen_parameter_at_300_K_by_a_learned_potential": 1.62, "thermal_pressure_coefficient_at_300_K_by_a_learned_potential_in_MPa/K": 3.0, "Reuss_bulk_modulus_at_300_K_by_a_learned_potential_in_GPa": "92.6 (and 96.8 at 0 K without vibrations)", "heat_capacity_at_constant_pressure_at_300_K_by_a_learned_potential_in_J/(K·mol_of_atoms)": 23.2, "thermal_expansion_along_a_at_300_K_by_a_learned_potential_in_10⁻⁶/K": 10.6, "thermal_expansion_along_b_at_300_K_by_a_learned_potential_in_10⁻⁶/K": 10.6, "thermal_expansion_along_c_at_300_K_by_a_learned_potential_in_10⁻⁶/K": 10.6}, "notes_on_the_results": {"notes": ["Thermal expansion, quasi-harmonic to first order, in the learned potential PET-OMAD, which learned PBEsol. The potential itself relaxed the crystal, to 20.32 Å³ per atom, and every value here is for that structure, which DFT didn't relax. The phonons are on a dense mesh, with the crystal pulled and pushed a little. It leaves out electrons, spins, defects, melting and other changes of phase, and any anharmonicity beyond the modes' shift with strain.", "At 300 K the mean linear coefficient is 10.6 × 10⁻⁶/K. The mean coefficient is 5.8 at 100 K, 9.4 at 200 K, 11.0 at 400 K, 11.2 at 500 K, 11.5 at 700 K, 11.6 at 1000 K and 11.6 at 1300 K, and averages 11.3 from 300 to 1000 K. The modes and the stiffness are kept as at 0 K, so a real crystal's coefficient usually rises further when hot.", "At 300 K the coefficient is the mean Grüneisen parameter, 1.62, times the heat capacity, 1.85 J/(K cm³), over three times the bulk modulus, 94.8 GPa by Reuss's bound, all at the volume that zero-point motion gives at 0 K. The first two multiply to the thermal pressure coefficient, by which the pressure rises at fixed volume: 3.00 MPa/K.", "The lower half of the modes, at 111 cm⁻¹ on average and with 89% of their kinetic energy on Y, have a Grüneisen parameter of 1.39, and add 4.8 × 10⁻⁶/K to the mean coefficient. For the upper half (290 cm⁻¹, 89% on S) those are 1.88 and 5.7.", "Zero-point motion changes the static crystal's volume by +0.54%, and warming to 300 K by a further +0.61%. That takes the bulk modulus from the static crystal's 96.8 GPa to 92.6. The heat capacity at 300 K is 22.8 J/(K·mol of atoms) at constant volume, and 23.2 at constant pressure."]}, "run_times": {"this_calculation": ["The learned potential PET-OMAD, relaxation (2 atoms): 8 s on 4 vCPUs (AMD EPYC).", "The learned potential PET-OMAD, relaxation, and quasi-harmonic phonons in supercells (2-atom unit cell): 23 s on 4 vCPUs (AMD EPYC).", "Together these used 2.1 vCPU-minutes."]}}